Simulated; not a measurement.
{"formula": "Hg3Bi4Sb2", "space_group": "P-1", "property": "surface energy and work function", "of": {"face": "(0 0 1)", "termination": "Sb, with Hg2Bi3 at 0.11 Å beneath it as cut"}, "method": {"name": "r²SCAN+rVV10 on a slab", "program": "dft", "known_error": "In our r²SCAN tests, work functions were 0.2 eV too low on average and up to 0.7 (37 faces of 16 crystals), and five elements' mean surface energies within 21% of measurement; compounds' are untested."}, "notes": ["The surface stress is rough: in our test on one face of a metal, it went from 0.8 to 1.9 N/m with the mesh and the thickness.", "The cut breaks 6.7 Hg–Bi (3.22 to 3.23 Å), 1.7 Bi–Bi (3.08 Å) and 1.7 Sb–Sb (2.91 Å) bonds per nm², for the two new faces together.", "The slab is bare and stoichiometric. A learned potential (PET-OMat) chose its cut and starting positions, from which r²SCAN+rVV10 relaxed it, with its middle held. A reconstruction may have been missed, and no other thickness was tried.", "The values leave out spin–orbit coupling."], "structure": {"cell": {"a": 6.538, "b": 9.267, "c": 9.377, "alpha": 88.94, "beta": 80.73, "gamma": 79.89}, "sites": [["Hg", "2i", 0.0034, 0.3333, 0.171], ["Hg", "2i", 0.2468, 0.0145, 0.4959], ["Hg", "2i", 0.4964, 0.6723, 0.8326], ["Bi", "2i", -0.0216, 0.3429, 0.8296], ["Bi", "2i", -0.0149, 0.0101, 0.1653], ["Bi", "2i", 0.4287, 0.6741, 0.5026], ["Bi", "2i", 0.4451, 0.3315, 0.833], ["Sb", "2i", -0.0212, 0.6609, 0.4968], ["Sb", "2i", 0.4445, 0.9992, 0.1564]], "relaxed_in": "r²SCAN+rVV10", "starting_structure": "a calculated one from the Alexandria database", "slab": {"atoms": 36, "thickness_A": 18.5, "surface_cell": {"a": 6.54, "b": 9.27, "gamma": 79.9}}}, "values": {"surface_energy_J_per_m2": 0.43, "work_function_eV": 4.09, "tensile_surface_stress_averaged_over_directions_N_per_m": -0.1, "outer_atoms_move_out_from_slab_middle_A": {"Sb": -0.34}}, "ground_state": {"method": "r²SCAN+rVV10", "program": "dft", "energy_above_hull_meV_per_atom": 56, "magnetic_order": "none"}, "notes_on_the_results": {"notes": ["The remaining notes are on the crystal's structure and ground state.", "Spin–orbit coupling takes the ground state's density of states at the Fermi level from 0.29 to 0.36 per eV per atom."]}, "run_times": {"this_property": ["The learned potential PET-OMat, first guess at the structure, which DFT may not use (18 atoms): 10 s on 4 vCPUs (Intel Xeon).", "The learned potential PET-OMat, screening and relaxations of candidate slabs, 3 runs (at most 112 atoms): from 81 s (1 face) to 11 min (13 faces) on 16 vCPUs, summing to 14 min.", "r²SCAN+rVV10 relaxation in a fixed cell, 2 runs (36 atoms, 18 k-points, cell with vacuum): 6 s (6 steps) and 7 s (9 steps) on one H100 GPU.", "r²SCAN+rVV10 single point, 2 runs: 5 s (18 atoms, 432 k-points) and 5 s (36 atoms, 45 k-points, cell with vacuum) on one H100 GPU.", "r²SCAN+rVV10 single point, 3 runs: from 58 s (18 atoms, 432 k-points) to 2.2 min (18 atoms, 495 k-points) on 16 vCPUs, summing to 5.0 min.", "r²SCAN+rVV10 relaxation in a fixed cell, 2 runs (36 atoms, 24 k-points, cell with vacuum): 2.2 min (11 steps) and 2.7 min (12 steps) on 16 vCPUs (AMD EPYC).", "r²SCAN+rVV10 single point, 2 runs (36 atoms, 54 k-points, cell with vacuum): 75 to 80 s each on 16 vCPUs (AMD EPYC).", "Together these used 7.1 vCPU-hours and 23 s of an H100.", "These runs were for 4 cuts of its faces together."]}}